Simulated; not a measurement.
{"formula": "Cs4Ru2OCl10", "space_group": "Pbca", "property": "Mössbauer parameters", "of": {"nucleus": "99Ru"}, "method": {"name": "r²SCAN+rVV10", "program": "dft", "known_error": "In our tests its isomer shifts missed 11 measured ones by 0.06 mm/s on average, of a range of 1.9."}, "notes": ["The parameters are for atoms at rest. Velocities are for the γ ray of 89.4 keV. The coupling is eQVzz, for the excited level's tabulated quadrupole moment Q of +231 mb (Stone, IAEA, INDC(NDS)-0833, 2021).", "The isomer shift is against Ru metal, from the density at the nucleus by a straight line that is fitted to the measured shifts of 11 sites. Four of those are complex ions, which we calculated in salts of our own choice. We haven't compared this nucleus's calculated couplings with measured ones."], "caution": "The crystal's structure or ground state is in some doubt; see the notes after the results.", "values": {"sites": {"Ru": {"isomer_shift_mm_per_s": -0.36, "quadrupole_coupling_mm_per_s": 0.78, "Vzz_1e21_V_per_m2": 10.0, "asymmetry": 0.14, "Vzz_axis": "towards a neighbouring O"}}}, "structure": {"cell": {"a": 11.454, "b": 13.817, "c": 12.507}, "sites": [["Cs", "8c", 0.0197, 0.1455, 0.2766], ["Cs", "8c", 0.2122, 0.6378, 0.8966], ["Ru", "8c", 0.0909, 0.5916, 0.5557], ["O", "4a", 0, 0, 0], ["Cl", "8c", 0.0179, 0.0965, 0.7817], ["Cl", "8c", 0.0281, 0.2187, 0.0128], ["Cl", "8c", 0.2086, 0.7146, 0.6297], ["Cl", "8c", 0.2101, 0.6033, 0.4006], ["Cl", "8c", 0.2251, 0.0185, 0.1338]], "relaxed_in": "r²SCAN+rVV10", "starting_structure": "a measured one from the Crystallography Open Database"}, "ground_state": {"method": "r²SCAN+rVV10", "program": "dft", "energy_above_hull_meV_per_atom": 28, "magnetic_order": "none"}, "notes_on_the_results": {"notes": ["By Löwdin's projections, Ru's d orbitals hold 6.57 electrons, and dxy + dx²−y² − (dxz + dyz)/2 − dz² is +0.66, with z along the axis of Vzz. These counts move charge from anions to cations, so they compare only between sites with like neighbours, and to about 0.03 electron. A positive imbalance makes Vzz more positive, but uneven p orbitals, which aren't counted, often outweigh it.", "The remaining notes are on the crystal's structure and ground state.", "At its size, the gap in r²SCAN+rVV10 is typically 20 to 40% too narrow, by our tests, and can be under half the real one."]}, "run_times": {"this_property": ["r²SCAN+rVV10 single point with electric field gradients (68 atoms, 24 k-points): 1.8 min on 16 vCPUs (Intel Xeon).", "r²SCAN+rVV10 single point (68 atoms, 24 k-points): 2.6 min on 16 vCPUs (Intel Xeon).", "Together these used 70 vCPU-minutes."]}}